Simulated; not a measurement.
{"series": "O replaced by S, on bare α-Al₂O₃(0001)", "what_changes": "the coverage", "about": "These values are gathered from the members' own records, and the series may have further members that aren't given here. A pair of members is compared in the methods that have both. The methods disagree on it if two put it in opposite orders, each by more than any stated margin, and it's otherwise too close to tell if one is within that margin. Signs are counted likewise. A percentage is null where the mean size is within the margin. Agreement between methods doesn't show that they're right.", "quantities": [{"quantity": "the mean energy of O(surface) + H₂S(g) → S(surface) + H₂O(g), in eV"}, {"quantity": "the rise of the vacuum level over the slab's inside, in eV", "methods_and_checks": [{"for": ["0.7 per nm², or 1/7 for each (1×1) cell of the unreconstructed face"], "about": "r²SCAN+rVV10, on the lowest structures that a search on learned potentials and DFT's relaxations found. A mean or a change counts from the starting surface. RPBE, rev-vdW-DF2 and HSE06 are single points on the r²SCAN+rVV10 structures and lattice, and of those only rev-vdW-DF2 has dispersion. The cell keeps the untreated lattice, so a modified layer can be strained. Energies have no zero-point, thermal or spin–orbit terms, and none is a barrier. These values haven't been checked against measurements."}, {"for": ["2.9 per nm², or 4/7 for each (1×1) cell of the unreconstructed face", "5.1 per nm², or 1 for each (1×1) cell of the unreconstructed face", "7.3 per nm², or 10/7 for each (1×1) cell of the unreconstructed face", "10.2 per nm², or 2 for each (1×1) cell of the unreconstructed face"], "about": "r²SCAN+rVV10, on the lowest structures that a search on learned potentials and DFT's relaxations found. A mean or a change counts from the starting surface. RPBE, rev-vdW-DF2 and HSE06 are single points on the r²SCAN+rVV10 structures and lattice, and of those only rev-vdW-DF2 has dispersion. The cell keeps the untreated lattice, so a modified layer can be strained. Energies have no zero-point, thermal or spin–orbit terms, and none is a barrier. These values haven't been checked against measurements. A rebuilt layer's shift of levels depends on the structure that its search ended in, which all the methods share. In 76 such layers a second search moved it by a mean 22% (0.24 eV) in r²SCAN+rVV10, and by up to 2 eV, with a change of sign. It moved 78 plain overlayers' shifts by a mean 4%, and seven of those by 0.05 to 0.5 eV."}], "members": [{"member": "0.7 per nm², or 1/7 for each (1×1) cell of the unreconstructed face", "note": "Its own record lists a doubt.", "rev-vdW-DF2": 0.16}, {"member": "2.9 per nm², or 4/7 for each (1×1) cell of the unreconstructed face", "r²SCAN+rVV10": 2.35, "RPBE": 2.29, "rev-vdW-DF2": 2.19, "HSE06": 2.38}, {"member": "5.1 per nm², or 1 for each (1×1) cell of the unreconstructed face", "r²SCAN+rVV10": 2.26, "RPBE": 2.21, "rev-vdW-DF2": 2.09, "HSE06": 2.28}, {"member": "7.3 per nm², or 10/7 for each (1×1) cell of the unreconstructed face", "r²SCAN+rVV10": 1.65, "RPBE": 1.62, "rev-vdW-DF2": 1.5, "HSE06": 1.68}, {"member": "10.2 per nm², or 2 for each (1×1) cell of the unreconstructed face", "r²SCAN+rVV10": 2.28, "RPBE": 2.21, "rev-vdW-DF2": 2.08, "HSE06": 2.31}]}, {"quantity": "the mean energy of O(surface) + H₂S(g) → S(surface) + H₂O(g), with the RPA, in eV"}]}